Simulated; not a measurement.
{"formula": "CsLiB2Br8", "space_group": "R-3", "property": "orbital make-up of the electronic states", "method": {"name": "r²SCAN+rVV10, with Löwdin's projections of the states", "program": "our DFT code", "known_error": "In our tests on 61 crystals, our DFT code and VASP agreed within 0.05 eV on a centre and 1 point on a share nine times in ten, but another choice of orbitals often changes a share by 10 to 60% of itself, and typically moves a centre by 0.1 eV, or by 0.3 for an early metal's d and 0.7 for a metal's p."}, "notes": ["Our DFT code projects the states on free atoms' orbitals, made orthogonal by Löwdin's method, and our own script averages over energy, so counts and shares are approximate.", "A shell's centre is the mean energy of the middle 80% of its filled states, over all its element's atoms, and its marks are the means around their 10% and 90% points. Its count includes its share of the bonds, so a formally empty shell has one too.", "Energies are from the valence-band top, and states are counted down to −17 eV. A shell may have gaps between its marks, so its centre is a mean and needn't be a level. Weight in a distant band can pull a mark far out, and the centre too.", "The shares of the highest filled and the lowest empty state are means over any states that are degenerate with them. Those within 0.3 eV can differ, since a flatter band nearby can outweigh that state.", "The empty d shell of Cs isn't projected on, so the other atoms' shares take in part of that weight.", "These states are calculated without spin–orbit coupling, which would split Br 4p and Cs 5p.", "The remaining notes are on the crystal's structure and ground state.", "The gap of a halide in r²SCAN+rVV10 is typically 25 to 35% too narrow, by our tests."], "caution": "Some of these results are doubtful; see the notes after them.", "values": {"filled_shells": {"Cs 5p": {"electrons_per_atom": 6.0, "centre_eV": -6.34, "lower_mark_eV": -6.5, "upper_mark_eV": -5.9}, "B 2p": {"electrons_per_atom": 2.2, "centre_eV": null, "lower_mark_eV": null, "upper_mark_eV": -3.2}, "Br 4p": {"electrons_per_atom": 5.3, "centre_eV": -1.56, "lower_mark_eV": -4.4, "upper_mark_eV": -0.2}}, "shares_within_0.3_eV_of_the_valence_band_top_percent": {"Br 4p": 99, "the rest": 1}, "shares_within_0.3_eV_of_the_conduction_band_bottom_percent": {"Br 4p": 34, "B 2p": 4, "the rest": 62}, "shares_of_the_highest_filled_state_percent": {"Br 4p": 99, "the rest": 1}, "shares_of_the_lowest_empty_state_percent": {"Br 4p": 34, "B 2p": 4, "the rest": 63}}, "structure": {"cell": {"a": 6.397, "c": 27.923}, "sites": [["Cs", "3a", 0, 0, 0], ["Li", "3b", 0, 0, 0.5], ["B", "6c", 0, 0, 0.2483], ["Br", "6c", 0, 0, 0.3206], ["Br", "18f", -0.001, 0.3007, 0.2252]], "relaxed_in": "r²SCAN+rVV10", "starting_structure": "a calculated one from the Alexandria database"}, "ground_state": {"method": "r²SCAN+rVV10", "program": "our DFT code", "energy_above_hull_meV_per_atom": 15, "magnetic_order": "none"}, "notes_on_the_results": {"notes": ["Part of B 2p lies far down, among the s bands, which pull its lower mark down to −14.0 eV, and can pull its centre too, which comes out at −6.23 eV, so neither is given as a value.", "The highest energy at which Cs 5p holds most of the states is −6.10 eV, and the next band begins 2.05 eV above that.", "The rest of the states lies in shells that aren't named, such as most elements' outer s, or in no orbital, as between the atoms. At the conduction-band bottom it is so large that the named shells are a poor description. Most metals' empty p shells aren't projected on, so their neighbours' counts and shares take in part of that weight."]}, "run_times": {"this_property": ["Our DFT code, r²SCAN+rVV10 single point with density of states (12 atoms, 5×5×5 k-mesh, 10×10×10 k-mesh for the density of states): 32 s on 16 vCPUs (Intel Xeon)."]}}